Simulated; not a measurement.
{"formula": "SnTe2Se", "space_group": "Cmcm", "property": "relaxed structure and formation energy", "method": {"name": "r²SCAN+rVV10", "program": "dft", "known_error": "On layered crystals in our tests, it missed measured formation enthalpies by 0.08 eV per atom and volumes by 1.9% on average. Its competing phases and elements may have used any of our builds. Put on one zero, their energies agreed within 0.13 meV per atom in nine of ten, but about one magnetic run in fifty ended in another state."}, "notes": ["A learned potential took the relaxation's first steps, and DFT finished it. No distortion of lower symmetry was looked for, except any that an order of spins or orbitals brings, so the crystal may be unstable against one.", "The values with spin–orbit coupling rest on a further run, with no atom moved. All the others leave it out.", "The hull is built from a list of measured and predicted phases of these elements, in the same method. Most of those were relaxed by a learned potential and then loosely by DFT, which in a few left the potential's cell as it was.", "The states at the Fermi level are averaged over about 0.1 eV.", "A label such as Te1 counts that element's sites, in the structure's order.", "The formation energy is relative to grey Sn, trigonal Te and trigonal Se.", "Our list of phases has no other structure of this formula, so none was compared."], "values": {"formation_energy_eV_per_atom": -0.171, "energy_above_hull_meV_per_atom": 69, "cohesive_energy_eV_per_atom": 2.96, "band_gap_eV": 0.0, "states_at_fermi_level_per_eV_per_atom": 0.36, "unenhanced_sommerfeld_coefficient_mJ_per_K2_per_mol_of_atoms": 0.86, "density_g_per_cm3": 6.16, "volume_Å3_per_atom": 30.53, "magnetic_order": "none", "formation_energy_with_spin_orbit_eV_per_atom": -0.168, "band_gap_with_spin_orbit_eV": 0.0, "states_at_fermi_level_with_spin_orbit_per_eV_per_atom": 0.37, "dimensions_of_bonding": 2, "is_polar": false, "nearest_neighbours_Å": {"Sn–Se": 2.85, "Te–Te": 3.03}, "neighbours": {"Sn": "5 Se (1 at 2.85 and 4 at 2.95 Å) and 1 Te at 3.31 Å [SnSe₅Te octahedron]", "Te1": "4 Te at 3.03 Å and 1 Sn at 3.31 Å", "Te2": "4 Te at 3.03 Å", "Se": "5 Sn (1 at 2.85 and 4 at 2.95 Å)"}, "lowest_mixture_of_other_formulas": [{"formula": "SnSe2", "space_group": "P-3m1", "share_of_atoms": 0.375, "formation_energy_eV_per_atom": -0.443, "structure_is_from": "the Materials Project"}, {"formula": "Te", "share_of_atoms": 0.333}, {"formula": "Sn3Te4", "space_group": "R-3m", "share_of_atoms": 0.292, "formation_energy_eV_per_atom": -0.252, "structure_is_from": "Alexandria"}], "energy_above_that_mixture_meV_per_atom": 69}, "structure": {"cell": {"a": 4.122, "b": 28.124, "c": 4.214}, "sites": [["Sn", "4c", 0, 0.1989, 0.25], ["Te", "4c", 0, 0.0813, 0.25], ["Te", "4c", 0, 0.4441, 0.25], ["Se", "4c", 0, 0.3001, 0.25]], "relaxed_in": "r²SCAN+rVV10", "before_relaxation": {"source": "a calculated one from the Alexandria database", "space_group": "Cmcm", "cell": {"a": 4.205, "b": 28.829, "c": 4.21}, "sites": [["Sn", "4c", 0, 0.1995, 0.25], ["Te", "4c", 0, 0.0819, 0.25], ["Te", "4c", 0, 0.4432, 0.25], ["Se", "4c", 0, 0.2989, 0.25]]}}, "notes_on_the_results": {"notes": ["Through its 1 Te and 5 Se, Sn shares edges with 8 Sn, and corners with 4 Sn (Sn–Se–Sn 179°).", "The strongest bonds, judged by their lengths, form layers, and the shortest contact between those is Te–Te at 3.78 Å.", "No moments survive from a start with parallel spins."]}, "run_times": {"relaxation_and_ground_state": ["The learned potential PET-MAD, first guess at the structure, which DFT may not use (8 atoms): 11 s on 4 vCPUs (AMD EPYC).", "r²SCAN+rVV10 single point, 3 runs (8 atoms): from 9 s (140 k-points, light settings) to 15 s (140 k-points, spin-polarised, light settings) on 4 vCPUs (AMD EPYC), summing to 39 s.", "r²SCAN+rVV10 relaxation, 2 runs (8 atoms, 8 steps): 14 s (243 k-points) and 26 s (480 k-points) on 16 vCPUs (AMD EPYC).", "r²SCAN+rVV10 single point with band energies (8 atoms, 200 k-points, bands at 179 k-points): 12 s on 16 vCPUs (AMD EPYC).", "r²SCAN+rVV10 single point with density of states (8 atoms, 100 k-points, 800-point k-mesh for the density of states): 13 s on 16 vCPUs (AMD EPYC).", "r²SCAN+rVV10+SOC single point with density of states (8 atoms, 100 k-points, 800-point k-mesh for the density of states): 25 s on 16 vCPUs (AMD EPYC).", "Together these used 27 vCPU-minutes."]}}